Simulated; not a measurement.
{"material": "MnSi on InAlAs₂(110)", "family": "semiconductors under one contact", "design": {"semiconductor": "InAlAs2", "face": "(110)", "contact": "MnSi"}, "method": "Our DFT code. The contact is strained by up to 7% to fit the semiconductor's face, in up to eight orientations. For each, the learned potential PET-MAD searches where the two crystals end and how their outer atoms lie. Cells are ranked by its interface energy plus its energy for straining 1 nm of the contact. The lowest four, of those within 0.4 J/m² of the lowest, are relaxed in r²SCAN with PAW at 480 eV. Each alternates semiconductor and contact, with no vacuum and two interfaces, which are searched separately. Unless the face is polar, its barrier is the mean of the two. The electrostatic potential in the semiconductor's middle places the bulk's HSE06 band edges against r²SCAN's Fermi level, and the result is the mean over the cells. A cell's k-mesh is shifted to leave out the zone's centre and its other high-symmetry points, so that r²SCAN's narrow gap holds the Fermi level back less. VASP supplied the edges' small steps from the k-mesh to the true extrema, and the valence edge's rise by spin–orbit coupling.", "check_against_measurements": {"summary": "The calculated electron barriers were compared with 84 published values, for cleanly laid metals and a few silicides on 16 semiconductors, and their difference between two semiconductors under one contact was 0.42 eV off (root mean square), or 0.38 eV without two partly finished cases. Diamond, SiC, GaN and ZnO were then set aside, as their barriers had been 0.6 to 1.2 eV off in separate checks of changing the contact, and on the other eleven it was 0.30 eV off, against 0.58 eV for predicting none, with barriers that were 0.16 eV too low on average, and nearly 0.4 eV on ZnS, ZnTe and CdTe. The difference between two contacts on one III–V crystal was worse than predicting none, and so was that between two nitrides or other such compounds on Si or Ge. On Ge, counting a later comparison, six of the seven contacts that were calculated under 0.35 eV measure 0.49 to 0.60. The ordered alloys, InAs, GaSb, AlSb, AlP, BP, BAs, BeTe, CdSe, the polar faces of CdS, compound contacts on any of these but Si and Ge, hole barriers, interface energies and the effect of changing the face are unchecked.", "properties": {"electron barrier": {"bar": "missed, with an error in a change of 0.42 eV, against a bar of 0.40 and 1.50 for predicting no change, once two partly finished cases are counted", "least_change_taken_as_resolved": "0.45 eV"}}, "failed": {"a barrier's change between two contacts on one III–V crystal": "an error in a change of 0.22 eV, against a bar of 0.40 and 0.17 for predicting no change", "a barrier's change between two nitrides or other such compounds on Si or Ge": "an error in a change of 0.36 eV, against a bar of 0.40 and 0.26 for predicting no change"}}, "no_result": "2 of its 2 cells gave no result, as their electrons didn't reach self-consistency, their distances or energies were impossible, or their runs were lost.", "run_times": ["structure search with the learned potential PET-MAD, 2 runs (208 to 218 atoms): 1,073 to 1,147 s each on 16 vCPUs (AMD EPYC)."]}